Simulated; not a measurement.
{"formula": "La4AgSnO", "space_group": "Cmcm", "property": "plasma frequency and Fermi velocity", "method": {"name": "r²SCAN", "program": "The DFT code and BoltzTraP2 26.3.1", "known_error": "In our tests on 28 metals, its plasma frequencies missed the measured ones by 13% in the median and were mostly too high, most of all in the magnets Fe and FeSn, at 1.7 and 2.6 times the measured."}, "notes": ["BoltzTraP2 interpolated the bands from 240 irreducible k-points. The sums over the Fermi surface are at 300 K, without spin–orbit coupling. The plasma frequency is Drude's, unscreened. All electrons are taken to have one mean free path λ, which isn't calculated. Correlations that make electrons heavier are left out."], "values": {"plasma_frequency_eV": 1.67, "rms_fermi_velocity_1e5_m_per_s": 2.59, "resistivity_times_mean_free_path_1e-16_ohm_m2": 47.3, "lowest_plasma_frequency_eV": 1.55, "highest_plasma_frequency_eV": 1.87, "resistivity_times_mean_free_path_along_best_axis_1e-16_ohm_m2": 37.4, "resistivity_times_mean_free_path_along_worst_axis_1e-16_ohm_m2": 55.0}, "structure": {"cell": {"a": 6.939, "b": 16.809, "c": 6.961}, "sites": [["La", "4c", 0, 0.059, 0.25], ["La", "4c", 0, 0.4207, 0.25], ["La", "8d", 0.25, 0.25, 0], ["Ag", "4c", 0, 0.8795, 0.25], ["Sn", "4c", 0, 0.6115, 0.25], ["O", "4c", 0, 0.2612, 0.25]], "relaxed_in": "r²SCAN", "starting_structure": "a calculated one from the Alexandria database"}, "ground_state": {"method": "r²SCAN", "program": "dft", "energy_above_hull_meV_per_atom": 63, "magnetic_order": "none"}, "notes_on_the_results": {"notes": ["The plasma frequency is 1.87 eV along c, 1.57 along a and 1.55 along b, with a root mean square of 1.67. On their own k-mesh, these sums have 0.46 states per eV and atom at the Fermi level.", "The resistivity times λ is 37.4 × 10⁻¹⁶ Ω m² along c, 54.0 along a and 55.0 along b, with a harmonic mean of 47.3."]}, "run_times": {"this_property": ["r²SCAN single point with band energies, 5 runs (14 atoms, 120 k-points): from 11 s (bands at 42 k-points) to 33 s (bands at 320 k-points) on 16 vCPUs (AMD EPYC), summing to 1.9 min.", "BoltzTraP2, band interpolation and Boltzmann transport, 3 runs (14 atoms, 9 bands): from 3 s (42 irreducible k-points) to 3 s (240 irreducible k-points) on 4 vCPUs (Intel Xeon), summing to 9 s.", "Together these used 31 vCPU-minutes."]}}